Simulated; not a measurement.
{"material": "amorphous Sn₄₅Al₂₈In₂₇ oxide", "family": "amorphous oxide semiconductors", "design": {"base": "Sn", "second": "Al", "second_percent": 28, "third": "In", "third_percent": 27, "fourth": null, "fourth_percent": 0}, "nominal_atomic_percent": {"Al": 10.28, "In": 9.91, "O": 63.3, "Sn": 16.51}, "method": "One cell of this glass, which learned potentials quenched from the melt and DFT then relaxed. One cell's values scatter about the glass's. Springs kept the hot anions from pairing. So fast a quench leaves more disorder than a real glass has, and the composition may really crystallise or unmix. VASP then calculated the cells in r²SCAN+rVV10 at one k-point, without spin. A cell counts as relaxed if no force is over 0.15 eV/Å. A learned potential proposes how the ions follow a strain or a field, and directions in which it slides are pinned. That can leave one cell's modulus a fifth too high. The moduli are Voigt's averages, an upper bound. Neighbours are counted within 1.32 times the cation's usual distance to its three nearest anions, and their means are over the cations. The mean bond length averages each kind of bond's median. The formation energy is from the elements' crystals and molecules, whose runs had their own cutoff and k-meshes, with no correction. The electrons' responses are plain r²SCAN's. ε∞ is from our DFT code, by perturbation theory on a 3×3×3 mesh, with the cells as VASP had relaxed them. The ions' part of κ is VASP's, with Born charges from a finite field at one k-point. The spectrum is VASP's, of independent electrons on a 3×3×3 mesh, with the empty bands raised by HSE06's shift. Tauc's line is fitted where α is 30,000 to 200,000 per cm, and no gap is given where it ends well below the cells' lowest transitions. The index is at 633 nm, from our DFT code's ε∞, with that spectrum's dispersion.", "check_against_measurements": {"summary": "Against measurements on dense films and bulk glasses of oxides and oxynitrides, this method's mean error, and its root-mean-square error in a change, were: density 1% low and 5% (45 cases); Young's modulus 18% low and 21% (29 cases); index 1% high and 3% (34 cases); dielectric constant κ 3% low and 37% (76 cases); Tauc gap 13% low and 23% (31 cases, and 1 with no value). Over amorphous materials of all sorts, they were 1% high and 2% for 50 bond lengths, and 1% high and 13% for 53 coordination numbers. No formation energy or thermal conductivity was compared. Those cases had ε∞ from VASP's finite field at one k-point, so the index and κ with our DFT code's ε∞ haven't been compared with measurements.", "properties": {"density": {"bar": "met", "least_change_taken_as_resolved": "12%"}, "Young's modulus": {"bar": "missed, with an error in a change of 21% (23% among films), against a bar of 11% and 64% for predicting no change", "least_change_taken_as_resolved": "26%"}, "refractive index": {"bar": "missed, with an error in a change of 4.1% among films, against a bar of 3.5% and 19% for predicting no change", "least_change_taken_as_resolved": "7%"}, "dielectric constant κ": {"bar": "missed, with an error in a change of 37% (45% among films), against a bar of 15% and 90% for predicting no change", "least_change_taken_as_resolved": "57%"}, "mean bond length": {"bar": "missed, with an error in a change of 2.7% among films, against a bar of 2% and 22% for predicting no change", "least_change_taken_as_resolved": "4%"}, "mean coordination number": {"bar": "missed, with an error in a change of 13% (15% among films), against a bar of 10% and 69% for predicting no change", "least_change_taken_as_resolved": "17%"}}}, "atoms_in_the_cell": {"Al": 10, "In": 10, "O": 64, "Sn": 17}, "density_g_per_cm3": 6.048, "youngs_modulus_gpa": 137.972, "mean_coordination": 5.541, "mean_bond_length_angstrom": 2.034, "formation_energy_ev_per_atom": -2.12, "static_dielectric_constant": 13.581, "refractive_index": 2.055, "bulk_modulus_gpa": 137.524, "shear_modulus_gpa": 51.76, "electronic_dielectric_constant": 4.04, "hse06_gap_between_levels_at_gamma_ev": 2.554, "failures": [], "structure_from_the_learned_potential": {"cubic_cell_side_angstrom": 10.716, "positions_angstrom": {"Al": [[3.712, 8.63, 7.838], [3.183, 7.915, 4.404], [8.06, 8.537, 4.597], [8.17, 7.234, 7.429], [8.162, 0.742, 3.921], [1.732, 8.373, 1.457], [9.917, 4.716, 8.105], [9.106, 7.057, 10.394], [3.064, 0.746, 7.264], [3.12, 3.79, 1.001]], "In": [[9.356, 1.452, 9.846], [0.38, 1.886, 2.299], [5.711, 9.444, 2.132], [7.439, 4.063, 10.288], [9.247, 9.615, 1.6], [0.223, 1.989, 5.7], [6.097, 1.594, 1.061], [2.572, 6.042, 9.502], [10.042, 5.034, 4.177], [5.998, 6.864, 9.656]], "O": [[5.183, 0.024, 10.474], [10.591, 10.602, 8.714], [1.036, 5.045, 7.901], [4.223, 4.686, 6.351], [9.744, 6.491, 1.404], [1.291, 5.422, 5.042], [7.14, 1.946, 9.958], [7.496, 6.129, 0.366], [8.618, 8.641, 6.402], [4.481, 0.537, 2.205], [1.563, 7.46, 10.668], [4.393, 9.147, 3.821], [7.072, 10.289, 4.864], [2.417, 2.15, 1.866], [2.777, 7.602, 2.614], [9.192, 3.256, 0.401], [4.258, 2.602, 0.251], [1.69, 7.749, 8.043], [9.91, 5.616, 9.712], [3.831, 0.447, 5.619], [9.198, 9.798, 3.913], [5.19, 7.81, 0.965], [7.985, 7.62, 9.118], [4.231, 1.609, 8.307], [5.304, 9.762, 7.582], [1.754, 1.413, 9.942], [6.499, 6.69, 7.366], [6.423, 7.872, 4.977], [1.981, 2.68, 4.562], [9.857, 1.52, 3.881], [3.145, 4.695, 2.573], [1.557, 4.198, 0.012], [6.798, 4.657, 5.365], [9.813, 3.842, 5.89], [2.203, 9.82, 0.476], [2.699, 10.021, 8.258], [0.275, 10.477, 6.03], [1.715, 0.197, 3.453], [0.314, 4.036, 2.563], [4.146, 7.371, 8.939], [3.969, 6.283, 4.412], [7.375, 2.265, 4.49], [8.999, 1.427, 6.533], [3.885, 5.385, 0.35], [10.343, 2.965, 8.654], [5.815, 4.741, 9.233], [9.681, 6.328, 7.069], [8.198, 4.238, 8.05], [3.939, 8.116, 6.147], [0.341, 8.795, 2.419], [6.433, 3.511, 1.557], [9.941, 8.663, 10.525], [1.822, 1.972, 7.111], [8.374, 4.563, 3.015], [1.487, 8.071, 5.087], [10.082, 0.668, 0.928], [6.01, 5.808, 2.974], [7.958, 10.657, 8.673], [6.316, 2.292, 7.256], [7.608, 8.417, 2.379], [4.6, 3.004, 4.036], [3.211, 4.13, 8.79], [7.388, 0.338, 2.233], [8.935, 6.954, 4.163]], "Sn": [[5.334, 9.633, 5.541], [7.909, 6.414, 2.398], [7.908, 3.148, 6.356], [0.909, 6.642, 6.59], [4.882, 3.563, 7.956], [6.513, 3.792, 3.508], [5.544, 6.222, 5.734], [4.282, 6.339, 2.03], [1.586, 3.024, 8.834], [3.271, 0.843, 0.35], [1.067, 9.219, 9.525], [9.303, 10.32, 7.216], [10.472, 4.714, 0.773], [3.344, 1.348, 3.743], [3.042, 4.388, 4.571], [0.463, 9.61, 4.252], [6.07, 0.641, 8.686]]}}, "structure_relaxed_by_dft": {"cubic_cell_side_angstrom": 10.699, "positions_angstrom": {"Al": [[3.71, 8.619, 7.826], [3.166, 7.904, 4.398], [8.043, 8.526, 4.579], [8.138, 7.227, 7.416], [8.159, 0.742, 3.912], [1.726, 8.358, 1.453], [9.894, 4.706, 8.08], [9.09, 7.044, 10.372], [3.056, 0.742, 7.257], [3.126, 3.779, 0.997]], "In": [[9.361, 1.445, 9.839], [0.388, 1.898, 2.289], [5.702, 9.433, 2.131], [7.448, 4.057, 10.258], [9.229, 9.599, 1.596], [0.227, 1.991, 5.694], [6.094, 1.594, 1.055], [2.556, 6.029, 9.493], [10.03, 5.029, 4.179], [5.965, 6.842, 9.663]], "O": [[5.181, 0.013, 10.455], [10.564, 10.585, 8.701], [1.024, 5.036, 7.877], [4.221, 4.663, 6.334], [9.726, 6.494, 1.4], [1.3, 5.412, 5.036], [7.149, 1.937, 9.938], [7.483, 6.116, 0.37], [8.595, 8.626, 6.386], [4.488, 0.541, 2.205], [1.548, 7.434, 10.66], [4.373, 9.143, 3.815], [7.055, 10.277, 4.851], [2.427, 2.147, 1.858], [2.769, 7.586, 2.61], [9.199, 3.247, 0.417], [4.257, 2.596, 0.229], [1.663, 7.748, 8.025], [9.892, 5.596, 9.696], [3.827, 0.454, 5.62], [9.182, 9.789, 3.913], [5.187, 7.797, 0.967], [7.962, 7.603, 9.107], [4.217, 1.599, 8.309], [5.287, 9.746, 7.573], [1.731, 1.41, 9.934], [6.464, 6.691, 7.355], [6.407, 7.862, 4.958], [1.978, 2.672, 4.55], [9.855, 1.514, 3.873], [3.143, 4.683, 2.568], [1.564, 4.192, 0.014], [6.795, 4.649, 5.352], [9.799, 3.846, 5.898], [2.207, 9.798, 0.468], [2.693, 10.004, 8.254], [0.282, 10.452, 6.03], [1.73, 0.187, 3.448], [0.33, 4.044, 2.571], [4.122, 7.361, 8.931], [3.956, 6.276, 4.409], [7.369, 2.258, 4.481], [8.973, 1.419, 6.505], [3.889, 5.379, 0.346], [10.321, 2.955, 8.628], [5.807, 4.731, 9.218], [9.656, 6.329, 7.066], [8.176, 4.231, 8.041], [3.92, 8.105, 6.138], [0.34, 8.789, 2.413], [6.423, 3.515, 1.541], [9.922, 8.65, 10.494], [1.824, 1.974, 7.099], [8.368, 4.549, 3.014], [1.473, 8.055, 5.076], [10.084, 0.658, 0.931], [5.998, 5.796, 2.979], [7.93, 10.614, 8.645], [6.3, 2.279, 7.242], [7.59, 8.407, 2.398], [4.601, 2.996, 4.026], [3.198, 4.134, 8.762], [7.391, 0.341, 2.221], [8.921, 6.943, 4.163]], "Sn": [[5.322, 9.619, 5.533], [7.895, 6.403, 2.397], [7.89, 3.143, 6.348], [0.899, 6.63, 6.577], [4.871, 3.553, 7.949], [6.51, 3.777, 3.493], [5.54, 6.207, 5.713], [4.275, 6.33, 2.03], [1.579, 3.02, 8.82], [3.267, 0.839, 0.339], [1.061, 9.205, 9.506], [9.281, 10.305, 7.198], [10.47, 4.72, 0.781], [3.348, 1.342, 3.737], [3.041, 4.376, 4.562], [0.462, 9.604, 4.243], [6.064, 0.641, 8.671]]}}, "run_times": ["r²SCAN response to a field in our DFT code, 4 runs (98 to 101 atoms): 25 to 28 s each on one H100."]}